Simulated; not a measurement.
{"formula": "CoIr", "space_group": "I4_1/amd", "property": "surface energy and work function", "of": {"face": "(0 0 1)", "termination": "CoIr, with CoIr at 1.85 Å beneath it as cut"}, "method": {"name": "r²SCAN on a slab", "program": "dft", "known_error": "In our r²SCAN tests on four faces of Fe and Ni, work functions were 0.25 to 1.0 eV too low, and Fe's mean surface energy matched measurement; other magnets' are untested."}, "notes": ["The slab was started in the crystal's magnetic order, and no other was tried at the face.", "The surface stress is rough: in our test on one face of a metal, it went from 0.8 to 1.9 N/m with the mesh and the thickness.", "The moments are sizes, for each element's outermost atoms, however deep those lie. Each is within a sphere whose radius is about 0.4 of its atom's shortest bond, so a change in that bond at the face changes the value by that alone.", "The cut breaks 29.2 Co–Ir (2.61 Å), 14.6 Co–Co (2.61 Å) and 14.6 Ir–Ir (2.61 Å) bonds per nm², for the two new faces together.", "The slab is bare and stoichiometric. A learned potential (PET-OMat) chose its cut and starting positions, from which r²SCAN relaxed it. A reconstruction may have been missed, and no other thickness was tried.", "The values leave out spin–orbit coupling.", "The remaining notes are on the crystal's structure and ground state.", "r²SCAN puts the magnetic metals Cr, Fe and Co too low in energy beside many of their compounds, so one that has been made can seem unstable, most of all where that element is among its competing phases.", "A non-collinear magnetic order, of which none was calculated, may be lower.", "r²SCAN can give a metal moments that are too large, or that the real one lacks, and can choose the wrong order."], "caution": "The crystal's structure or ground state is in some doubt; see the notes after the results.", "values": {"surface_energy_J_per_m2": 2.77, "work_function_eV": 5.08, "tensile_surface_stress_averaged_over_directions_N_per_m": 2.9, "outer_atoms_move_out_from_slab_middle_A": {"Ir": -0.01, "Co": -0.01}, "moment_within_spheres_of_topmost_atoms_μB": {"Co": 2.13}, "their_moment_within_spheres_in_the_crystal_μB": {"Co": 1.86}}, "structure": {"origin_choice": 2, "cell": {"a": 3.7, "c": 7.379}, "sites": [["Co", "4a", 0, 0.75, 0.125], ["Ir", "4b", 0, 0.25, 0.375]], "relaxed_in": "r²SCAN", "starting_structure": "a calculated one from the Alexandria database", "slab": {"atoms": 12, "thickness_A": 11.1, "surface_cell": {"a": 3.7, "b": 3.7, "gamma": 90.0}}}, "ground_state": {"method": "r²SCAN", "program": "dft", "energy_above_hull_meV_per_atom": 60, "magnetic_order": "ferromagnetic"}, "notes_on_the_results": {"notes": ["The remaining notes are on the crystal's structure and ground state.", "Another structure of this formula, one from the Materials Project in space group P-6m2, lies 49 meV per atom below the crystal."]}, "run_times": {"this_property": ["The learned potential PET-OMat, first guess at the structure, which DFT may not use (4 atoms): 10 s on 4 vCPUs (AMD EPYC).", "The learned potential PET-OMat, screening and relaxations of candidate slabs, 3 runs (at most 96 atoms): from 16 s (1 face) to 74 s (13 faces) on 16 vCPUs, summing to 1.8 min.", "r²SCAN relaxation in a fixed cell, 3 runs (spin-polarised, cell with vacuum): from 33 s (12 atoms, 100 k-points, 5 steps) to 44 s (16 atoms, 100 k-points, 5 steps) on 16 vCPUs (AMD EPYC), summing to 1.9 min.", "r²SCAN single point, 3 runs (spin-polarised, cell with vacuum): from 23 s (12 atoms, 225 k-points) to 64 s (20 atoms, 132 k-points) on 16 vCPUs (AMD EPYC), summing to 2.4 min.", "r²SCAN single point, 3 runs (4 atoms, spin-polarised): from 70 s (4,050 k-points) to 2.5 min (4,092 k-points) on 4 vCPUs (AMD EPYC), summing to 4.9 min.", "Together these used 2.0 vCPU-hours.", "These runs were for 3 cuts of its faces together."]}}